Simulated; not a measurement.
{"formula": "Rb2GeF6", "space_group": "P6_3mc", "property": "electric field gradients and quadrupole couplings", "method": {"name": "r²SCAN", "program": "dft", "known_error": "In our tests on 74 crystals, 83 quadrupole couplings of various elements lay typically 10% from the measured ones, and within 25% four times in five, though small ones can be far off."}, "notes": ["The gradients are for atoms at rest. Vzz is the tensor's principal value of largest size. A coupling is the size of eQVzz/h, for the isotope's tabulated quadrupole moment Q (Stone, IAEA, INDC(NDS)-0833, 2021). A site's number counts its element's sites in the structure's order.", "The remaining notes are on the crystal's structure and ground state.", "The gap of a halide in r²SCAN is typically 25 to 35% too narrow, by our tests."], "structure": {"cell": {"a": 5.928, "c": 9.618}, "sites": [["Rb", "2a", 0, 0, 0], ["Rb", "2b", "1/3", "2/3", 0.2228], ["Ge", "2b", "1/3", "2/3", 0.8402], ["F", "6c", 0.1873, 0.8127, 0.7358], ["F", "6c", 0.4762, 0.5238, 0.9503]], "relaxed_in": "r²SCAN", "starting_structure": "a measured one from the Crystallography Open Database"}, "values": {"sites": {"Rb1": {"Vzz_1e21_V_per_m2": 1.75, "asymmetry": 0.0, "Vzz_axis": "along c", "isotope": "87Rb", "quadrupole_coupling_size_MHz": 5.64, "highest_NQR_line_MHz": 2.82}, "Rb2": {"Vzz_1e21_V_per_m2": -0.53, "asymmetry": 0.0, "Vzz_axis": "along c", "isotope": "87Rb", "quadrupole_coupling_size_MHz": 1.72, "highest_NQR_line_MHz": 0.86}, "Ge": {"Vzz_1e21_V_per_m2": 0.42, "asymmetry": 0.0, "isotope": "73Ge", "quadrupole_coupling_size_MHz": 1.97, "highest_NQR_line_MHz": 0.329}, "F1": {"Vzz_1e21_V_per_m2": 13.4, "asymmetry": 0.08}, "F2": {"Vzz_1e21_V_per_m2": 12.3, "asymmetry": 0.0}}}, "ground_state": {"method": "r²SCAN", "program": "dft", "energy_above_hull_meV_per_atom": 0, "magnetic_order": "none"}, "run_times": {"this_property": ["r²SCAN single point with electric field gradients (18 atoms, 196 k-points): 16 s on 4 vCPUs (AMD EPYC)."]}}